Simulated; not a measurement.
{"material": "amorphous Ti₅₈Ta₄₂ oxide", "family": "amorphous high-κ oxides", "design": {"base": "Ta", "second": "Ti", "second_percent": 58, "third": null, "third_percent": 0, "fourth": null, "fourth_percent": 0, "nitrogen": 0}, "nominal_atomic_percent": {"O": 68.85, "Ta": 13.08, "Ti": 18.07}, "method": "One cell of this glass, which learned potentials quenched from the melt and DFT then relaxed. One cell's values scatter about the glass's. Springs kept the hot anions from pairing. So fast a quench leaves more disorder than a real glass has, and the composition may really crystallise or unmix. VASP then calculated the cells in r²SCAN+rVV10 at one k-point, without spin. A cell counts as relaxed if no force is over 0.15 eV/Å. A learned potential proposes how the ions follow a strain or a field, and directions in which it slides are pinned. That can leave one cell's modulus a fifth too high. The moduli are Voigt's averages, an upper bound. Neighbours are counted within 1.32 times the cation's usual distance to its three nearest anions, and their means are over the cations. The mean bond length averages each kind of bond's median. The formation energy is from the elements' crystals and molecules, whose runs had their own cutoff and k-meshes, with no correction. The electrons' responses are plain r²SCAN's. The spectrum is of independent electrons on a finer mesh, with the empty bands raised by HSE06's shift. Tauc's line is fitted where α is 30,000 to 200,000 per cm, and no gap is given where it ends well below the cells' lowest transitions. The index is at 633 nm, from ε∞ in a finite field, with that spectrum's dispersion.", "check_against_measurements": {"summary": "Against measurements on dense films and bulk glasses of oxides and oxynitrides, this method's mean error, and its root-mean-square error in a change, were: density 1% low and 5% (45 cases); Young's modulus 18% low and 21% (29 cases); index 1% high and 3% (34 cases); dielectric constant κ 3% low and 37% (76 cases); Tauc gap 13% low and 23% (31 cases, and 1 with no value). Over amorphous materials of all sorts, they were 1% high and 2% for 50 bond lengths, and 1% high and 13% for 53 coordination numbers. No formation energy or thermal conductivity was compared.", "properties": {"density": {"bar": "met", "least_change_taken_as_resolved": "12%"}, "Young's modulus": {"bar": "missed, with an error in a change of 21% (23% among films), against a bar of 11% and 64% for predicting no change", "least_change_taken_as_resolved": "26%"}, "refractive index": {"bar": "missed, with an error in a change of 4.1% among films, against a bar of 3.5% and 19% for predicting no change", "least_change_taken_as_resolved": "7%"}, "dielectric constant κ": {"bar": "missed, with an error in a change of 37% (45% among films), against a bar of 15% and 90% for predicting no change", "least_change_taken_as_resolved": "57%"}, "Tauc gap": {"bar": "missed, with an error in a change of 23%, against a bar of 9% and 39% for predicting no change", "least_change_taken_as_resolved": "26%"}, "mean bond length": {"bar": "missed, with an error in a change of 2.7% among films, against a bar of 2% and 22% for predicting no change", "least_change_taken_as_resolved": "4%"}, "mean coordination number": {"bar": "missed, with an error in a change of 13% (15% among films), against a bar of 10% and 69% for predicting no change", "least_change_taken_as_resolved": "17%"}}}, "atoms_in_the_cell": {"O": 71, "Ta": 14, "Ti": 18}, "density_g_per_cm3": 6.09, "youngs_modulus_gpa": 128.119, "mean_coordination": 6.0, "mean_bond_length_angstrom": 1.98, "formation_energy_ev_per_atom": -3.176, "static_dielectric_constant": 25.287, "refractive_index": 2.328, "tauc_gap_ev": 4.058, "bulk_modulus_gpa": 120.742, "shear_modulus_gpa": 48.414, "electronic_dielectric_constant": 5.133, "hse06_gap_between_levels_at_gamma_ev": 4.141, "failures": [], "structure_from_the_learned_potential": {"cubic_cell_side_angstrom": 10.752, "positions_angstrom": {"O": [[6.65, 9.041, 0.898], [5.124, 10.498, 10.46], [2.184, 1.52, 8.761], [2.053, 1.04, 5.304], [7.223, 4.055, 3.487], [5.524, 6.604, 7.613], [6.496, 6.657, 5.26], [4.799, 10.705, 5.142], [4.659, 4.796, 10.311], [7.089, 8.766, 3.614], [10.415, 2.956, 5.065], [9.057, 5.147, 9.751], [9.397, 2.529, 8.83], [0.605, 1.465, 2.735], [4.571, 7.331, 10.541], [5.579, 2.17, 1.052], [1.56, 2.972, 6.983], [5.795, 4.388, 5.853], [8.835, 1.869, 3.514], [6.873, 1.584, 4.804], [0.528, 8.093, 5.962], [5.318, 0.359, 7.897], [2.227, 4.509, 9.558], [2.41, 7.088, 8.65], [7.192, 4.314, 0.595], [10.69, 9.173, 10.513], [2.294, 9.85, 9.719], [8.261, 10.391, 10.352], [3.271, 0.74, 3.138], [2.896, 0.999, 0.411], [4.483, 2.455, 9.067], [0.741, 9.924, 7.643], [2.469, 9.234, 4.378], [0.904, 4.676, 3.459], [9.713, 3.77, 1.48], [6.873, 1.585, 9.73], [3.553, 4.792, 7.231], [7.867, 6.308, 2.309], [3.467, 6.004, 4.406], [1.418, 7.299, 3.172], [8.269, 3.556, 6.183], [10.264, 0.993, 6.584], [2.909, 3.301, 1.86], [9.596, 8.622, 2.265], [8.542, 7.394, 0.167], [10.251, 7.624, 8.477], [8.983, 10.043, 8.087], [9.263, 5.856, 4.894], [6.374, 0.276, 2.686], [6.789, 3.788, 8.545], [8.839, 8.135, 6.306], [2.757, 3.423, 4.582], [8.418, 10.578, 5.375], [1.386, 9.784, 1.89], [10.382, 4.81, 7.338], [10.61, 1.135, 0.274], [7.589, 1.419, 7.242], [1.125, 5.861, 5.731], [8.147, 5.927, 7.194], [1.673, 7.499, 0.1], [2.897, 5.79, 1.424], [4.956, 2.528, 3.441], [10.724, 10.137, 4.579], [7.145, 8.244, 8.862], [6.287, 9.115, 6.239], [4.418, 2.297, 6.454], [10.529, 6.209, 1.321], [4.469, 9.033, 8.534], [8.002, 1.623, 1.324], [3.689, 7.816, 6.159], [3.048, 10.61, 7.25]], "Ta": [[8.776, 4.194, 8.189], [6.654, 10.289, 4.635], [5.935, 3.479, 10.277], [3.09, 6.103, 10.318], [0.509, 7.896, 1.659], [10.084, 6.519, 6.432], [8.988, 8.662, 9.595], [2.186, 7.501, 4.981], [6.915, 2.202, 2.938], [2.617, 4.789, 3.038], [8.849, 5.378, 0.912], [10.004, 9.705, 6.34], [1.465, 0.068, 3.697], [7.466, 4.999, 5.078]], "Ti": [[5.576, 8.649, 9.947], [9.859, 2.012, 1.782], [2.875, 3.439, 8.274], [1.28, 8.365, 9.092], [1.04, 3.926, 5.424], [4.422, 9.521, 6.711], [6.744, 0.242, 0.62], [8.901, 1.849, 5.463], [1.289, 0.049, 0.303], [3.831, 1.824, 1.784], [4.667, 5.777, 6.206], [3.736, 0.302, 9.101], [8.405, 0.987, 8.825], [6.953, 7.468, 6.978], [7.844, 8.1, 2.078], [5.822, 2.037, 7.616], [1.438, 0.942, 7.142], [3.868, 1.835, 4.801]]}}, "structure_relaxed_by_dft": {"cubic_cell_side_angstrom": 10.73, "positions_angstrom": {"O": [[6.6, 9.011, 0.927], [5.075, 10.483, 10.468], [2.103, 1.562, 8.778], [2.033, 1.068, 5.253], [7.256, 4.046, 3.477], [5.508, 6.607, 7.592], [6.531, 6.679, 5.229], [4.78, 10.695, 5.139], [4.573, 4.732, 10.189], [7.123, 8.764, 3.628], [10.417, 2.863, 5.054], [8.989, 5.154, 9.708], [9.403, 2.545, 8.817], [0.673, 1.277, 2.403], [4.594, 7.262, 10.493], [5.559, 2.161, 1.046], [1.6, 2.973, 6.942], [5.814, 4.393, 5.832], [8.841, 1.813, 3.463], [6.889, 1.591, 4.804], [0.509, 8.088, 5.884], [5.33, 0.33, 7.907], [2.096, 4.52, 9.544], [2.405, 7.121, 8.6], [7.113, 4.347, 0.611], [10.638, 9.131, 10.529], [2.233, 9.904, 9.78], [8.189, 10.336, 10.337], [3.275, 0.776, 3.133], [2.848, 1.074, 0.413], [4.443, 2.384, 9.061], [0.771, 9.866, 7.626], [2.443, 9.193, 4.302], [0.839, 4.595, 3.465], [9.661, 3.726, 1.42], [6.861, 1.586, 9.701], [3.571, 4.754, 7.273], [7.88, 6.292, 2.35], [3.503, 6.003, 4.432], [1.504, 7.103, 3.162], [8.274, 3.556, 6.161], [10.25, 0.987, 6.636], [2.916, 3.366, 1.926], [9.627, 8.542, 2.289], [8.477, 7.358, 0.184], [10.234, 7.602, 8.458], [8.996, 10.02, 8.104], [9.31, 5.837, 4.886], [6.364, 0.279, 2.685], [6.764, 3.786, 8.522], [8.819, 8.125, 6.316], [2.777, 3.492, 4.584], [8.403, 10.554, 5.395], [1.44, 9.653, 1.89], [10.382, 4.801, 7.342], [10.429, 1.088, 0.119], [7.617, 1.415, 7.255], [1.173, 5.853, 5.766], [8.13, 5.91, 7.149], [1.678, 7.492, 0.072], [2.897, 5.78, 1.37], [4.979, 2.52, 3.444], [10.705, 10.198, 4.572], [7.123, 8.218, 8.844], [6.271, 9.114, 6.243], [4.474, 2.286, 6.429], [10.531, 6.149, 1.261], [4.405, 9.028, 8.558], [7.955, 1.62, 1.282], [3.676, 7.859, 6.164], [3.048, 10.671, 7.264]], "Ta": [[8.746, 4.173, 8.144], [6.637, 10.288, 4.627], [5.907, 3.463, 10.24], [3.059, 6.09, 10.236], [0.56, 7.818, 1.666], [10.089, 6.511, 6.45], [8.967, 8.642, 9.596], [2.207, 7.476, 4.999], [6.904, 2.222, 2.924], [2.552, 4.897, 3.033], [8.812, 5.369, 0.889], [9.997, 9.687, 6.333], [1.496, 0.03, 3.656], [7.496, 5.026, 5.06]], "Ti": [[5.565, 8.613, 9.935], [9.792, 1.971, 1.697], [2.829, 3.43, 8.326], [1.272, 8.407, 9.072], [1.031, 3.921, 5.38], [4.434, 9.545, 6.742], [6.676, 0.225, 0.637], [8.892, 1.824, 5.447], [1.208, 0.129, 0.413], [3.804, 1.877, 1.777], [4.661, 5.727, 6.215], [3.688, 0.337, 9.141], [8.441, 0.986, 8.856], [6.949, 7.468, 6.956], [7.849, 8.077, 2.092], [5.848, 1.995, 7.612], [1.441, 0.976, 7.133], [3.836, 1.881, 4.803]]}}, "run_times": ["melt and quench on the learned potential PET-MAD-S 1.6 (with VASP's single points, to correct its pressure), 3 runs (103 atoms): 5,602 to 8,172 s each on 4 vCPUs (AMD EPYC).", "r²SCAN+rVV10 relaxation in VASP, 6 runs (96 to 103 atoms): 533 to 8,308 s each on 16 vCPUs (AMD EPYC, Intel Xeon).", "r²SCAN response to a field in VASP, 4 runs (96 to 103 atoms): 867 to 3,500 s each on 16 vCPUs (AMD EPYC, Intel Xeon).", "r²SCAN+rVV10 force constants in VASP, 4 runs (96 to 103 atoms): 612 to 1,184 s each on 16 vCPUs (AMD EPYC).", "r²SCAN+rVV10 elastic constants in VASP, 6 runs (96 to 103 atoms): 899 to 1,619 s each on 16 vCPUs (AMD EPYC, Intel Xeon).", "HSE06 levels in VASP, 4 runs (96 to 103 atoms): 180 to 322 s each on 16 vCPUs (AMD EPYC, Intel Xeon).", "r²SCAN optical spectrum in VASP, 4 runs (96 to 103 atoms): 924 to 1,248 s each on 16 vCPUs (AMD EPYC).", "melt and quench on the learned potential PET-MAD-S 1.6, 3 runs (96 atoms): 8,002 to 9,063 s each on 4 vCPUs (AMD EPYC)."]}